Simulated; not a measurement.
{"formula": "MnCoSi", "space_group": "Pnma", "property": "core-level shift in X-ray photoemission", "of": {"line": "Co 2p", "reference": "CoTe₂, in space group 164"}, "method": {"name": "r²SCAN without spin–orbit coupling, with a core electron lifted to the Fermi level on one atom in a supercell of 48 atoms, and the valence electrons relaxed (ΔSCF). Our own script subtracts the reference crystal's result", "program": "VASP 6.6.1", "known_error": "Our only tests on magnets were ten lines of Fe, Co, Ni, NiO, Co₃Sn₂S₂, CuBi₂O₄ and VN (to which r²SCAN gives moments), of which divalent Cu's lay 1.5 eV below the measured one, and the others from 0.7 below to 0.4 above, while in ionic oxides without moments most lines were about 1 eV too high."}, "notes": ["A positive shift is a higher binding energy than the reference's. The initial-state part is from the level's depth in the ground state, and the screening part is positive where the hole is screened less well than in the reference. Satellites, vibrations and surfaces are left out.", "The level's depth is from the crystal's own cell, and the screening part from two runs of the supercell with the same settings, with the hole and without. There the hole's atom is a species of its own, and the others may have softer PAW files.", "The reference was calculated at its structure as relaxed in r²SCAN+rVV10.", "The remaining notes are on the crystal's structure and ground state.", "r²SCAN can give a metal moments that are too large, or that the real one lacks, and can choose the wrong order.", "r²SCAN's large moments on Mn made several metals' volumes over 5% too large in our tests."], "caution": "Some of these results are doubtful; see the notes after them.", "values": {"binding_energy_from_the_fermi_level_eV": 778.5, "binding_energy_shift_eV": 0.44, "initial_state_part_eV": 0.54, "screening_part_eV": -0.1, "counted_from": "the Fermi level", "reference_counted_from": "the Fermi level"}, "structure": {"cell": {"a": 5.764, "b": 3.705, "c": 6.743}, "sites": [["Mn", "4c", 0.0165, 0.25, 0.1872], ["Co", "4c", 0.1615, 0.25, 0.558], ["Si", "4c", 0.2757, 0.25, 0.8783]], "relaxed_in": "r²SCAN", "starting_structure": "a measured one from the Crystallography Open Database"}, "ground_state": {"method": "r²SCAN", "program": "our DFT code", "energy_above_hull_meV_per_atom": 0, "magnetic_order": "ferromagnetic"}, "notes_on_the_results": {"notes": ["The spins were started in the crystal's ferromagnetic order. The reference, CoTe₂, is calculated with no moments allowed, so any shift includes what the moments themselves do. The calculated moment on Co, if it is real, would split the line into a multiplet. That is left out, since the level is averaged over both spins, so a spectrum's tallest peak may lie elsewhere. The hole changes its atom's valence moment from 0.8 to 0.2 μB. A real line then has satellites, and this is the energy of its best screened part."]}, "run_times": {"this_property": ["VASP, r²SCAN ground state with its core levels, 2 runs: 1.9 min (3 atoms, 3,600 k-points) and 10 min (12 atoms, 600 k-points, spin-polarised) on 16 vCPUs.", "VASP, r²SCAN ΔSCF core-level binding energy from a ground state and a core-hole run, 2 runs: 18 min (54 atoms, 25 k-points) and 24 min (48 atoms, 45 k-points, spin-polarised) on 16 vCPUs (AMD EPYC).", "Together these used 15 vCPU-hours.", "Its runs, timed or not, include those on its reference."]}}